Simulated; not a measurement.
{"formula": "Cs3Bi2Cl9", "space_group": "P-3m1", "property": "large polarons", "method": {"name": "r²SCAN+rVV10, by Fröhlich's model and Feynman's solution of it, from the band masses, the Born charges and the vibrations at Γ, with the response to a field in r²SCAN", "program": "dft", "known_error": "In our tests on six simple semiconductors and halides, the electrons' coupling lay within 20% of the value that follows from measurements in five (listed by Devreese, arXiv:cond-mat/0004497) and was half of it in CuCl (whose measured phonon we took from memory), and holes, edges of d or f bands and compounds of Pb, Bi or Po weren't tested."}, "notes": ["Spin–orbit coupling is left out. Where an edge is made of the levels of Bi, other than s levels, it can change that carrier's mass severalfold, and the other values change with the mass.", "Masses are in electron masses, at the polar phonons' energy from each band edge, and α is the Fröhlich coupling. The model leaves out short-range forces, which can trap a carrier whatever its α.", "Here k is in the reciprocal vectors of the cell that is given.", "The remaining notes are on the crystal's structure and ground state.", "Without spin–orbit coupling, the gap in r²SCAN+rVV10 of a compound of Pb, Bi or Po can be far wider than the real one, as it is in PbTe and Bi₂Te₃.", "With spin–orbit coupling a gap in r²SCAN+rVV10 is usually too narrow, so it needn't be nearer the real one than the gap without."], "structure": {"cell": {"a": 7.546, "c": 9.373}, "sites": [["Cs", "1a", 0, 0, 0], ["Cs", "2d", "1/3", "2/3", 0.339], ["Bi", "2d", "1/3", "2/3", 0.8084], ["Cl", "3e", 0.5, 0, 0], ["Cl", "6i", 0.1663, 0.8337, 0.661]], "relaxed_in": "r²SCAN+rVV10", "starting_structure": "a calculated one from the Materials Project"}, "values": {"electron_frohlich_coupling": 3.64, "electron_polaron_binding_meV": 82, "electron_polaron_mass_m_e": 1.3, "hole_frohlich_coupling": 7.67, "hole_polaron_binding_meV": null, "hole_polaron_mass_m_e": null, "mean_longitudinal_polar_phonon_meV": 21}, "ground_state": {"method": "r²SCAN+rVV10", "program": "dft", "energy_above_hull_meV_per_atom": 0, "magnetic_order": "none"}, "notes_on_the_results": {"notes": ["ε∞ is 3.31 and ε₀ is 8.56, and 1/ε∞ − 1/ε₀, as a mean over directions, is 0.185. The longitudinal polar modes that screen most lie between 7 and 34 meV. One mean stands for them only roughly.", "Electrons, at Γ: the conductivity mass is 0.55, and α uses ⟨√m⟩² = 0.56. Summed over the polar modes, α is 3.64, and with a mean phonon of 21 meV the length √(ħ/2mω) is 17.9 Å. The polaron is bound by 82.3 meV, and its mass is 1.3. Another valley at a point near k = (0, 0.2, 0.38), 0.08 eV further from the gap, is left out.", "Holes, at Γ: the conductivity mass is 1.4, and α uses ⟨√m⟩² = 2.5. Summed over the polar modes, α is 7.67, and with a mean phonon of 22 meV the length √(ħ/2mω) is 8.4 Å. The polaron is bound by 198 meV, and its mass is 75. With the band's anisotropy, the coupling adds to the polaron's mass, to first order, as α = 11.85 would in a round band. By direction and band, the masses run from about 0.51 to 6.6 or more, so one mass stands for them only roughly. The polaron's binding and mass count as no value, since so strongly coupled a carrier may well trap itself and hop, which a large polaron's model doesn't describe.", "Each band within 0.12 eV of an edge is calculated out to 0.4 Å⁻¹ from it, and interpolated smoothly between the calculated directions. The conductivity mass is from the carriers' mean squared speed in those bands, by Boltzmann's weights. Their kT is set to two fifths of the phonons' energy, so that a parabolic band's current would be carried at that energy.", "For the coupling and the range of masses, a band is taken as a parabola in each direction, which understates α and the polaron's mass where it flattens further out. Where it doesn't reach the phonons' energy, the parabola is fitted where it comes nearest to that, and is rough. In the coupling, a split-off band counts by its Boltzmann factor at 300 K, or is left out if it's over 0.04 eV away and flat in some direction. A polaron's mass is the conductivity mass times the factor that Feynman's whole solution gives for the ellipsoid that best fits its band.", "The remaining notes are on the crystal's structure and ground state.", "The crystal's relaxation began in space group P321 with 14 atoms in the primitive cell, and ended within 0.03 Å of the higher symmetry of space group P-3m1."]}, "run_times": {"this_property": ["r²SCAN+rVV10 finite-difference Γ-point phonons with their ground state (14 atoms, 18 k-points): 55 s on 16 vCPUs (AMD EPYC).", "r²SCAN DFPT permittivity and Born charges with their ground state (14 atoms, 18 k-points, further k-points of its own for the field's response): 18 s on 16 vCPUs (AMD EPYC).", "r²SCAN+rVV10 single point with band energies (14 atoms, 18 k-points, bands at 56 k-points): 15 s on 16 vCPUs (AMD EPYC).", "r²SCAN+rVV10 single point with band energies, 2 runs (14 atoms, 18 k-points, bands at 11 k-points): 14 to 18 s each on 4 vCPUs (AMD EPYC).", "Together these used 26 vCPU-minutes."]}}